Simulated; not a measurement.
{"series": "Responses to fields and strains: HfO2 with n Y on cation sites, n Gd on cation sites and n anion vacancies, in a cell of 32 formula units, stress-free", "what_changes": "the number n", "about": "These values are gathered from the members' own records, and the series may have further members that aren't given here. A pair of members is compared in the methods that have both. The methods disagree on it if two put it in opposite orders, each by more than any stated margin, and it's otherwise too close to tell if one is within that margin. Signs are counted likewise. A percentage is null where the mean size is within the margin. Agreement between methods doesn't show that they're right.", "quantities": [{"quantity": "the polar phase's mean static permittivity", "methods_and_checks": ["DFT, for one domain at 0 K, from structures that the learned potential PET-MAD proposed. Each functional has its own relaxations. Against measurements, the static permittivity of stress-free cells in r²SCAN+rVV10 had errors of −31 to +145% (8 values) in HfO2 and its alloys and −11 to +27% (6 values) in ZrO2 and its alloys."], "members": [{"member": "n = 0 (Hf32O64)", "r²SCAN+rVV10": 20.9, "r²SCAN": 21.6, "PBEsol": 22.3, "LDA": 21.1, "HSE06": 20.8}, {"member": "n = 1 (Hf30YGdO63)", "r²SCAN+rVV10": 21.1, "r²SCAN": 21.8, "PBEsol": 22.4, "LDA": 21.3, "HSE06": 21.0}, {"member": "n = 2 (Hf28Y2Gd2O62)", "r²SCAN+rVV10": 21.7, "r²SCAN": 22.1, "PBEsol": 23.2, "LDA": 22.8, "HSE06": 21.5}], "agreement": {"margin": 0.2, "all methods": {"on_each_member's_sign": {"agree": 3, "disagree": 0}, "on_each_pair's_order": {"agree": 2, "disagree": 0, "too_close_to_tell": 1}}, "r²SCAN against r²SCAN+rVV10": {"on_each_member's_sign": {"agree": 3, "disagree": 0}, "on_each_pair's_order": {"agree": 2, "disagree": 0, "too_close_to_tell": 1}, "mean_difference": 0.6, "mean_absolute_difference_as_percent_of_the_mean_size": 2.8, "mean_absolute_difference_in_changes_between_members_as_percent_of_their_mean_size": 37.5}, "PBEsol against r²SCAN+rVV10": {"on_each_member's_sign": {"agree": 3, "disagree": 0}, "on_each_pair's_order": {"agree": 2, "disagree": 0, "too_close_to_tell": 1}, "mean_difference": 1.4, "mean_absolute_difference_as_percent_of_the_mean_size": 6.6, "mean_absolute_difference_in_changes_between_members_as_percent_of_their_mean_size": 25.0}, "LDA against r²SCAN+rVV10": {"on_each_member's_sign": {"agree": 3, "disagree": 0}, "on_each_pair's_order": {"agree": 2, "disagree": 0, "too_close_to_tell": 1}, "mean_difference": 0.5, "mean_absolute_difference_as_percent_of_the_mean_size": 2.4, "mean_absolute_difference_in_changes_between_members_as_percent_of_their_mean_size": 112.5}, "HSE06 against r²SCAN+rVV10": {"on_each_member's_sign": {"agree": 3, "disagree": 0}, "on_each_pair's_order": {"agree": 2, "disagree": 0, "too_close_to_tell": 1}, "mean_difference": -0.133, "mean_absolute_difference_as_percent_of_the_mean_size": 0.6, "mean_absolute_difference_in_changes_between_members_as_percent_of_their_mean_size": 12.5}}}, {"quantity": "the polar phase's e33, in C/m²", "methods_and_checks": ["DFT, for one domain at 0 K, from structures that the learned potential PET-MAD proposed. Each functional has its own relaxations. Signs are for an axis along the polarisation, as counted from the fluorite structure. This quantity wasn't checked against measurements in HfO2 or ZrO2."], "members": [{"member": "n = 0 (Hf32O64)", "r²SCAN+rVV10": -1.4, "r²SCAN": -1.27, "PBEsol": -1.34, "LDA": -1.47, "HSE06": -1.3}, {"member": "n = 1 (Hf30YGdO63)", "r²SCAN+rVV10": -1.41, "r²SCAN": -1.27, "PBEsol": -1.31, "LDA": -1.45, "HSE06": -1.26}, {"member": "n = 2 (Hf28Y2Gd2O62)", "r²SCAN": -0.79, "PBEsol": -0.76, "LDA": -0.77, "HSE06": -0.75}]}, {"quantity": "the polar phase's d33 with its plane clamped, in pm/V", "methods_and_checks": ["DFT, for one domain at 0 K, from structures that the learned potential PET-MAD proposed. Each functional has its own relaxations. Signs are for an axis along the polarisation, as counted from the fluorite structure. This quantity wasn't checked against measurements in HfO2 or ZrO2."], "members": [{"member": "n = 0 (Hf32O64)", "r²SCAN+rVV10": -3.42, "r²SCAN": -3.1, "PBEsol": -3.42, "LDA": -3.64, "HSE06": -3.11}, {"member": "n = 1 (Hf30YGdO63)", "r²SCAN+rVV10": -3.64, "r²SCAN": -3.27, "PBEsol": -3.53, "LDA": -3.78, "HSE06": -3.17}, {"member": "n = 2 (Hf28Y2Gd2O62)", "r²SCAN": -1.99, "PBEsol": -1.9, "LDA": -1.71, "HSE06": -1.83}]}, {"quantity": "the tetragonal phase's mean static permittivity", "methods_and_checks": ["DFT, for one domain at 0 K, from structures that the learned potential PET-MAD proposed. Each functional has its own relaxations. Against measurements, the static permittivity of stress-free cells in r²SCAN+rVV10 had errors of −31 to +145% (8 values) in HfO2 and its alloys and −11 to +27% (6 values) in ZrO2 and its alloys."], "members": [{"member": "n = 0 (Hf32O64)", "r²SCAN+rVV10": 79.6, "r²SCAN": 122.1, "PBEsol": 85.4, "LDA": 56.2, "HSE06": 81.3}, {"member": "n = 1 (Hf30YGdO63)", "note": "In r²SCAN and HSE06 the tetragonal cell has distorted with the cell's own period, and only 57% of the Hf and Zr that could have eight bonds keep them. That can halve its permittivity. The other methods are in a less distorted form.", "r²SCAN+rVV10": 63.1, "r²SCAN": 42.4, "PBEsol": 61.4, "LDA": 42.3, "HSE06": 38.2}, {"member": "n = 2 (Hf28Y2Gd2O62)", "note": "In every method the tetragonal cell has distorted with the cell's own period, and only 52 to 57% of the Hf and Zr that could have eight bonds keep them. That can halve its permittivity.", "r²SCAN+rVV10": 29.3, "r²SCAN": 34.4, "PBEsol": 30.0, "LDA": 29.2, "HSE06": 33.3}], "agreement": {"margin": 0.6, "all methods": {"on_each_member's_sign": {"agree": 3, "disagree": 0}, "on_each_pair's_order": {"agree": 3, "disagree": 0}}, "r²SCAN against r²SCAN+rVV10": {"on_each_member's_sign": {"agree": 3, "disagree": 0}, "on_each_pair's_order": {"agree": 3, "disagree": 0}, "mean_difference": 8.97, "mean_absolute_difference_as_percent_of_the_mean_size": 39.7, "mean_absolute_difference_in_changes_between_members_as_percent_of_their_mean_size": 125.6}, "PBEsol against r²SCAN+rVV10": {"on_each_member's_sign": {"agree": 3, "disagree": 0}, "on_each_pair's_order": {"agree": 3, "disagree": 0}, "mean_difference": 1.6, "mean_absolute_difference_as_percent_of_the_mean_size": 4.8, "mean_absolute_difference_in_changes_between_members_as_percent_of_their_mean_size": 14.9}, "LDA against r²SCAN+rVV10": {"on_each_member's_sign": {"agree": 3, "disagree": 0}, "on_each_pair's_order": {"agree": 3, "disagree": 0}, "mean_difference": -14.8, "mean_absolute_difference_as_percent_of_the_mean_size": 25.8, "mean_absolute_difference_in_changes_between_members_as_percent_of_their_mean_size": 46.3}, "HSE06 against r²SCAN+rVV10": {"on_each_member's_sign": {"agree": 3, "disagree": 0}, "on_each_pair's_order": {"agree": 3, "disagree": 0}, "mean_difference": -6.4, "mean_absolute_difference_as_percent_of_the_mean_size": 17.8, "mean_absolute_difference_in_changes_between_members_as_percent_of_their_mean_size": 57.5}}}, {"quantity": "the monoclinic phase's mean static permittivity", "methods_and_checks": ["DFT, for one domain at 0 K, from structures that the learned potential PET-MAD proposed. Each functional has its own relaxations. Against measurements, the static permittivity of stress-free cells in r²SCAN+rVV10 had errors of −31 to +145% (8 values) in HfO2 and its alloys and −11 to +27% (6 values) in ZrO2 and its alloys."], "members": [{"member": "n = 0 (Hf32O64)", "r²SCAN+rVV10": 17.3, "r²SCAN": 17.6, "PBEsol": 18.2, "LDA": 17.5, "HSE06": 17.0}, {"member": "n = 1 (Hf30YGdO63)", "r²SCAN+rVV10": 17.2, "r²SCAN": 17.6, "PBEsol": 18.2, "LDA": 17.3, "HSE06": 17.0}, {"member": "n = 2 (Hf28Y2Gd2O62)", "r²SCAN+rVV10": 17.2, "r²SCAN": 17.6, "PBEsol": 18.1, "LDA": 17.3, "HSE06": 17.0}], "agreement": {"margin": 0.2, "all methods": {"on_each_member's_sign": {"agree": 3, "disagree": 0}, "on_each_pair's_order": {"agree": 0, "disagree": 0, "too_close_to_tell": 3}}, "r²SCAN against r²SCAN+rVV10": {"on_each_member's_sign": {"agree": 3, "disagree": 0}, "on_each_pair's_order": {"agree": 0, "disagree": 0, "too_close_to_tell": 3}, "mean_difference": 0.367, "mean_absolute_difference_as_percent_of_the_mean_size": 2.1, "mean_absolute_difference_in_changes_between_members_as_percent_of_their_mean_size": null}, "PBEsol against r²SCAN+rVV10": {"on_each_member's_sign": {"agree": 3, "disagree": 0}, "on_each_pair's_order": {"agree": 0, "disagree": 0, "too_close_to_tell": 3}, "mean_difference": 0.933, "mean_absolute_difference_as_percent_of_the_mean_size": 5.4, "mean_absolute_difference_in_changes_between_members_as_percent_of_their_mean_size": null}, "LDA against r²SCAN+rVV10": {"on_each_member's_sign": {"agree": 3, "disagree": 0}, "on_each_pair's_order": {"agree": 0, "disagree": 0, "too_close_to_tell": 3}, "mean_difference": 0.133, "mean_absolute_difference_as_percent_of_the_mean_size": 0.8, "mean_absolute_difference_in_changes_between_members_as_percent_of_their_mean_size": null}, "HSE06 against r²SCAN+rVV10": {"on_each_member's_sign": {"agree": 3, "disagree": 0}, "on_each_pair's_order": {"agree": 0, "disagree": 0, "too_close_to_tell": 3}, "mean_difference": -0.233, "mean_absolute_difference_as_percent_of_the_mean_size": 1.4, "mean_absolute_difference_in_changes_between_members_as_percent_of_their_mean_size": null}}}]}